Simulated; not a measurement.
{"formula": "ScSb", "space_group": "Pm-3m", "property": "Mössbauer parameters", "of": {"nucleus": "121Sb"}, "method": {"name": "r²SCAN", "program": "dft", "known_error": "In our tests its isomer shifts missed 16 measured ones by 0.5 mm/s on average, and its quadrupole couplings missed 83 measured ones of various elements, three of them Sb's, by 10% in the median."}, "notes": ["The parameters are for atoms at rest. Velocities are for the γ ray of 37.13 keV.", "The isomer shift is against InSb, from the density at the nucleus by a straight line that is fitted to the measured shifts of 16 sites. In our tests that line put InSb itself at +0.47 mm/s, and not at zero. How well it ranks similar crystals hasn't been tested.", "The values leave out spin–orbit coupling."], "structure": {"cell": {"a": 3.62}, "sites": [["Sc", "1a", 0, 0, 0], ["Sb", "1b", 0.5, 0.5, 0.5]], "relaxed_in": "r²SCAN", "starting_structure": "a calculated one from the Open Quantum Materials Database"}, "values": {"sites": {"Sb": {"isomer_shift_mm_per_s": -0.17, "quadrupole_coupling_mm_per_s": 0}}}, "ground_state": {"method": "r²SCAN", "program": "dft", "energy_above_hull_meV_per_atom": 452, "magnetic_order": "none"}, "notes_on_the_results": {"notes": ["By Löwdin's projections, Sb's valence shell holds 1.67 s and 3.89 p electrons. These counts move charge from anions to cations, so they compare only between sites with like neighbours, and to about 0.03 electron. In a few test crystals an s electron was worth about −19 mm/s of shift, and a p electron +1.", "The remaining notes are on the crystal's structure and ground state.", "The crystal lies 452 meV per atom above another structure of this formula, a measured one (COD 1527139) in space group Fm-3m."]}, "run_times": {"this_property": ["r²SCAN single point with electric field gradients, 2 runs (2 atoms): 5 s (8,788 k-points) and 12 s (21,296 k-points) on 4 vCPUs (AMD EPYC).", "r²SCAN single point (2 atoms, 4,394 k-points): 5 s on 4 vCPUs (AMD EPYC).", "Together these used 88 vCPU-seconds."]}}